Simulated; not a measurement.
{"formula": "Hf", "space_group": "P6_3/mmc", "property": "dilute substitutional solute", "of": {"solute": "Ga"}, "method": {"name": "r²SCAN supercell, relaxed in a fixed cell and corrected for its strain", "program": "dft", "known_error": "In pure non-magnetic metals, plain r²SCAN missed 22 measured heats of solution by 0.13 eV on average and up to 0.5, 32 changes of volume by 0.6 Å³ and up to 3.8, with transition metals' the worst, and 18 bindings with a vacancy by 0.07 eV and up to 0.2, and all three heats at saturation were 0.3 to 0.7 eV too high."}, "notes": ["One atom of Ga took the place of one of Hf in a supercell of 48 atoms that repeats every 10.1 Å, and the atoms were relaxed in the fixed cell.", "No site between the atoms was calculated. Each relaxation kept its starting symmetry, so a lower form with less would have been missed. Zero-point motion and the entropy of vibrations are left out.", "The values leave out spin–orbit coupling."], "caution": "The crystal's structure or ground state is in some doubt; see the notes after the results.", "values": {"replaces": "Hf", "heat_of_solution_from_its_element_eV": -0.6, "heat_of_solution_at_saturation_eV": 0.8, "change_of_volume_Å3_per_solute_atom": -8.6}, "structure": {"cell": {"a": 3.198, "c": 5.047}, "sites": [["Hf", "2c", "1/3", "2/3", 0.25]], "relaxed_in": "r²SCAN", "starting_structure": "a measured one from the Crystallography Open Database"}, "ground_state": {"method": "r²SCAN", "program": "dft", "energy_above_hull_meV_per_atom": 0, "magnetic_order": "none"}, "notes_on_the_results": {"notes": ["Its heat of solution is −0.60 eV, counted from α-Ga (space group Cmce), so dissolving it gives off heat. At saturation the heat is 0.80 eV, with a chemical potential, counted from the element at 0 K, of −1.40 eV for Ga, in equilibrium with solid Hf₂Ga from the Materials Project. The higher that is, the less dissolves.", "Relaxing moves the nearest atoms: 12 Hf by 0.05 Å inwards on average. By the cell's stress and the host's bulk modulus, each atom of Ga would shrink the crystal by 8.6 Å³, or 38% of a mean atom's volume. For the fixed cell's strain, 0.02 eV has been taken off its energy there. No moment was put on the solute.", "The remaining notes are on the crystal's structure and ground state.", "Learned potentials relaxed some other structures of this formula and put them higher, and DFT didn't calculate them, so one may still be lower."]}, "run_times": {"this_property": ["Choice of a supercell: 3 s on 16 vCPUs (Intel Xeon).", "r²SCAN single point, 3 runs (2 atoms, 3,888 k-points): 6 to 7 s each on 4 vCPUs (AMD EPYC), summing to 20 s.", "r²SCAN single point (48 atoms, 162 k-points): 2.9 min on 16 vCPUs (AMD EPYC).", "r²SCAN relaxation in a fixed cell, 2 runs (48 atoms, 3×3×3 k-mesh): 89 s (5 steps) and 91 s (4 steps) on 16 vCPUs (AMD EPYC).", "Together these used 97 vCPU-minutes.", "Its runs, timed or not, include those on the perfect crystal, but not any shared ones behind its elements' energies and its competing phases."]}}